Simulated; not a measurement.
{"material": "amorphous SiO₂/largely crystalline HfO₂ with an oxide layer of 50% B and 50% Ba, at 10.9×10¹⁴ cations/cm²", "family": "thinner and thicker dipole layers between amorphous silica and largely crystalline hafnia", "design": {"dopant": "B", "codopant": "Ba", "share": 50, "cations": 12}, "added_cations_1e14_per_cm2": {"B": 5.44, "Ba": 5.44}, "method": "Learned potentials made this structure. NEP89 quenched the two films, and PET-MAD relaxed them, and then, with every mass set to 25 u, melted the middle of the stack at 5000 K, held it at 3200 K for 4.5 ps, cooled it to 1400 K in 9 ps and then to 100 K, and relaxed it. r²SCAN at 500 eV (PAW, Γ point, dipole correction) then relaxed it for up to 12 steps, towards 0.12 eV/Å. Atoms tagged 0 stayed where the potentials put them, and those tagged 2 moved as one body. The undoped stacks' and crystalline oxides' values were calculated beforehand in the DFT code, with the same PAW files. A threshold shift is the vacuum step of a blank, which is the same stack with a layer of HfO₂, less this stack's. The blank's layer has as many cations as this one. What HSE06 adds to the blank is taken from a blank with eight. No cell was tested for whether bonds still join the silica to the hafnia.", "check_against_measurements": "At this dose the method failed its check. With La, Al and Y, mean shifts from the blank were 0.37 V off, where predicting no shift gives 0.29, though the three came out in the measured order. From the stack with no layer, which wasn't the check's zero, they were 0.20 V off. The measured values were interpolated or scaled from other doses, and the other elements and quantities are unchecked at this one. No measured shift was compared for B. No measured shift was compared for Ba.", "limits": "There is no silicon channel, gate metal or fixed charge, and the layer was put at the interface by hand. The potentials have no explicit long-range electrostatics. PET-MAD's energies favour large dipoles more than r²SCAN's do, so it probably exaggerates differences between layers. The slab's free faces can set its gap. The melt's height is fixed by an assumed volume for each oxide, which the added thickness mostly repeats.", "note": "This is one small glass. Its step scatters from glass to glass by 0.6 to 1.2 V, depending on the layer, so only the mean of many is a prediction. A state's shares are as the DFT code divides it among the atoms, and another division would give other shares.", "zero_of_the_shifts": "The blank only adds HfO₂ to HfO₂, which should shift nothing, yet its vacuum step lies 0.41 ± 0.05 V from that of the stack with no layer, for an unknown cause. So the zero of these shifts is unsure by about that much, and those from the blank were mostly more negative than the measured ones.", "threshold_shift_of_all_cells_V": {"mean": -1.171, "standard_error": 0.091, "cells": 126, "mean_from_the_stack_with_no_layer": -0.758}, "r2SCAN": {"vacuum_step_hafnia_less_silica_eV": -0.075, "slab_gap_eV": 4.259, "highest_filled_state_shares": {"O": 0.95, "Si": 0.0, "Hf": 0.04, "B": 0.0, "Ba": 0.0}, "lowest_empty_state_shares": {"O": 0.68, "Si": 0.17, "Hf": 0.01, "B": 0.02, "Ba": 0.13}, "threshold_shift_V": -1.673, "largest_force_left_eV_per_angstrom": 0.311, "dopants": {"B": {"effective_coordination_number": 2.93, "oxygen_bond_angstrom": 1.373, "share_of_its_oxygens_on_Si": 0.13, "share_of_its_oxygens_on_Hf": 0.53}, "Ba": {"effective_coordination_number": 5.14, "oxygen_bond_angstrom": 2.701, "share_of_its_oxygens_on_Si": 0.45, "share_of_its_oxygens_on_Hf": 0.42}}, "Si_O_Si_bridges": 44, "oxygens_on_one_Si": 8, "O_O_bonds": 0}, "structure_from_the_learned_potentials": {"cell_angstrom": [10.5, 10.5, 31.0], "elements": "O Si O O O Si Si Si Si O O Si O O O O Si O O O O O O Si O Si O O O O O Si O O O O Si O O Si O O Si O Si Si O O O Si Si Si Si O Si Si O Si O O O Si Si O O O O O O O O O O Hf O O O Hf Hf Hf O O O Hf O O O O Hf Hf Hf Hf O Hf Hf O O O O O Hf Hf O O O Hf Hf Hf O O O O O O O Hf O O O O O O O Hf O O Hf Hf Hf O O Hf O O O O Hf O O O O O O Hf O B O O Ba O O O B B O O Ba O B Ba O Ba O Ba O Ba O B O B O", "tags": "100111011111110000011000110101110111101010111000010100011101000001110001222211122121211111112122112221212221222211121112211212122111221122112212111111111111111111111111111", "positions_angstrom": [[5.432, 0.128, 14.496], [4.524, 10.298, 6.096], [1.972, 4.996, 6.642], [3.2, 0.045, 9.955], [2.899, 6.205, 10.946], [3.861, 3.374, 12.398], [3.104, 3.962, 7.213], [8.603, 7.579, 11.585], [5.433, 4.7, 14.617], [1.132, 8.936, 9.938], [8.34, 6.492, 12.779], [2.046, 9.853, 10.9], [2.323, 3.0, 12.335], [7.764, 2.486, 10.289], [4.598, 0.019, 7.734], [3.506, 0.895, 5.433], [0.924, 6.164, 7.108], [7.426, 4.479, 6.49], [9.435, 8.549, 8.806], [9.955, 7.101, 10.866], [4.997, 7.436, 11.979], [1.912, 10.171, 7.038], [0.801, 6.593, 8.677], [9.848, 1.529, 6.441], [2.82, 8.817, 11.876], [7.808, 4.95, 12.51], [3.828, 8.836, 5.872], [9.189, 1.196, 12.481], [4.62, 3.964, 6.545], [2.863, 6.943, 13.607], [5.084, 6.353, 9.624], [0.131, 7.768, 9.55], [3.237, 8.404, 8.391], [7.236, 2.046, 13.989], [6.713, 4.715, 13.64], [4.129, 4.401, 13.675], [5.997, 1.131, 13.385], [7.57, 10.186, 7.69], [8.951, 3.804, 12.775], [2.565, 8.672, 6.916], [1.238, 0.457, 11.667], [9.697, 3.078, 6.847], [8.752, 2.358, 13.554], [5.363, 8.992, 9.823], [5.7, 7.559, 10.49], [2.15, 1.126, 6.316], [9.974, 0.565, 7.754], [9.91, 5.659, 6.724], [6.497, 2.114, 7.077], [3.927, 5.268, 10.029], [7.138, 0.727, 6.506], [8.286, 0.089, 11.669], [8.919, 4.444, 7.195], [8.658, 4.427, 8.814], [4.135, 9.626, 9.019], [7.374, 3.888, 9.736], [7.301, 7.606, 10.633], [3.308, 7.281, 12.151], [6.092, 4.233, 8.692], [4.811, 2.059, 12.753], [2.488, 2.455, 7.212], [8.942, 10.105, 8.572], [6.124, 3.7, 7.148], [1.508, 7.546, 6.434], [8.492, 1.073, 5.661], [7.26, 4.949, 11.007], [8.742, 0.092, 10.116], [6.742, 0.246, 12.172], [3.309, 4.565, 8.678], [6.03, 0.002, 5.56], [0.724, 1.404, 5.584], [4.419, 4.087, 11.033], [3.568, 2.722, 23.749], [5.318, 3.839, 24.03], [0.071, 5.249, 23.548], [5.312, 5.21, 25.499], [0.411, 6.932, 20.392], [7.067, 0.127, 21.422], [6.951, 5.392, 21.36], [7.071, 1.256, 25.14], [7.069, 10.499, 23.558], [5.364, 9.341, 21.92], [1.817, 10.46, 25.512], [5.36, 2.709, 20.056], [7.066, 7.973, 23.741], [1.72, 1.351, 21.234], [1.762, 9.313, 21.886], [6.358, 6.484, 19.494], [1.84, 8.304, 19.971], [3.547, 0.376, 21.363], [10.434, 5.263, 21.378], [5.918, 6.377, 17.519], [3.556, 5.25, 23.548], [8.695, 2.764, 20.262], [8.822, 3.838, 24.033], [8.815, 5.212, 25.5], [1.8, 4.489, 21.816], [5.345, 4.007, 21.9], [8.824, 10.46, 25.51], [5.319, 10.461, 25.513], [5.316, 9.091, 24.04], [3.677, 5.237, 21.417], [3.565, 10.498, 23.556], [0.095, 9.435, 19.847], [0.071, 2.723, 23.751], [3.562, 6.501, 25.134], [1.819, 3.84, 24.037], [0.113, 0.218, 21.443], [0.07, 0.0, 23.552], [0.064, 7.974, 23.744], [5.322, 2.403, 25.56], [1.811, 7.653, 25.563], [8.753, 4.062, 21.941], [5.352, 6.58, 21.8], [3.608, 9.395, 20.029], [3.57, 1.253, 25.14], [7.095, 3.945, 19.953], [8.615, 6.532, 21.27], [3.831, 6.112, 17.505], [1.821, 2.402, 25.567], [5.316, 7.65, 25.562], [10.238, 4.038, 19.848], [9.218, 8.691, 15.99], [7.063, 6.503, 25.129], [2.303, 7.909, 18.005], [7.061, 5.249, 23.544], [5.17, 8.01, 20.369], [8.816, 9.091, 24.036], [0.07, 1.252, 25.14], [8.88, 1.351, 21.68], [7.043, 9.1, 19.957], [8.994, 8.126, 20.12], [7.072, 2.724, 23.746], [8.812, 7.653, 25.561], [3.921, 4.144, 19.792], [3.281, 6.914, 20.415], [1.814, 9.091, 24.037], [3.564, 7.974, 23.75], [5.384, 3.453, 15.672], [3.903, 1.397, 19.607], [1.815, 5.211, 25.51], [8.82, 2.403, 25.567], [8.845, 9.314, 21.861], [0.064, 6.505, 25.134], [5.567, 2.569, 17.861], [3.547, 7.401, 17.896], [5.354, 6.126, 15.348], [7.134, 7.82, 16.674], [2.158, 0.851, 14.081], [7.1, 1.375, 19.772], [10.146, 2.357, 17.127], [4.742, 8.135, 18.124], [5.908, 3.511, 16.973], [9.911, 9.897, 16.255], [8.682, 9.069, 12.244], [0.493, 10.323, 15.659], [2.263, 5.58, 15.45], [8.96, 7.694, 18.172], [0.141, 2.595, 15.846], [6.452, 8.256, 14.157], [5.367, 1.357, 21.668], [5.997, 0.058, 17.678], [6.69, 4.59, 17.266], [1.874, 2.833, 18.91], [9.891, 1.399, 19.207], [0.303, 2.595, 10.654], [9.214, 0.139, 17.275], [9.744, 1.263, 17.864], [9.796, 2.362, 14.757], [8.469, 8.059, 16.977], [1.369, 3.088, 15.714]]}, "structure_after_r2SCAN": {"cell_angstrom": [10.5, 10.5, 31.0], "elements": "O Si O O O Si Si Si Si O O Si O O O O Si O O O O O O Si O Si O O O O O Si O O O O Si O O Si O O Si O Si Si O O O Si Si Si Si O Si Si O Si O O O Si Si O O O O O O O O O O Hf O O O Hf Hf Hf O O O Hf O O O O Hf Hf Hf Hf O Hf Hf O O O O O Hf Hf O O O Hf Hf Hf O O O O O O O Hf O O O O O O O Hf O O Hf Hf Hf O O Hf O O O O Hf O O O O O O Hf O B O O Ba O O O B B O O Ba O B Ba O Ba O Ba O Ba O B O B O", "tags": "100111011111110000011000110101110111101010111000010100011101000001110001222211122121211111112122112221212221222211121112211212122111221122112212111111111111111111111111111", "positions_angstrom": [[5.197, -0.029, 14.195], [4.524, 10.298, 6.096], [1.972, 4.996, 6.642], [3.198, 0.019, 9.973], [2.86, 6.272, 10.851], [3.715, 3.262, 12.29], [3.104, 3.962, 7.213], [8.582, 7.561, 11.594], [5.319, 4.542, 14.671], [1.135, 8.918, 9.909], [8.326, 6.476, 12.788], [2.012, 9.849, 10.887], [2.152, 3.078, 12.209], [7.754, 2.495, 10.269], [4.598, 0.019, 7.734], [3.506, 0.895, 5.433], [0.924, 6.164, 7.108], [7.426, 4.479, 6.49], [9.435, 8.549, 8.806], [9.936, 7.081, 10.863], [4.947, 7.454, 11.924], [1.912, 10.171, 7.038], [0.801, 6.593, 8.677], [9.848, 1.529, 6.441], [2.736, 8.818, 11.911], [7.694, 4.968, 12.551], [3.828, 8.836, 5.872], [9.022, 1.166, 12.543], [4.62, 3.964, 6.545], [2.87, 6.837, 13.539], [5.087, 6.341, 9.598], [0.121, 7.759, 9.556], [3.237, 8.404, 8.391], [6.816, 2.086, 13.62], [6.577, 4.896, 13.691], [4.092, 4.063, 13.699], [5.728, 0.974, 13.078], [7.57, 10.186, 7.69], [8.776, 3.775, 12.825], [2.565, 8.672, 6.916], [1.146, 0.433, 11.619], [9.697, 3.078, 6.847], [8.397, 2.326, 13.533], [5.385, 8.98, 9.772], [5.691, 7.555, 10.461], [2.15, 1.126, 6.316], [9.974, 0.565, 7.754], [9.91, 5.659, 6.724], [6.497, 2.114, 7.077], [3.903, 5.29, 10.017], [7.138, 0.727, 6.506], [8.224, 0.04, 11.643], [8.919, 4.444, 7.195], [8.658, 4.427, 8.814], [4.135, 9.626, 9.019], [7.36, 3.904, 9.736], [7.29, 7.572, 10.629], [3.268, 7.283, 12.102], [6.092, 4.233, 8.692], [4.511, 1.816, 12.39], [2.488, 2.455, 7.212], [8.942, 10.105, 8.572], [6.124, 3.7, 7.148], [1.508, 7.546, 6.434], [8.492, 1.073, 5.661], [7.201, 4.934, 11.024], [8.761, 0.107, 10.112], [6.635, 0.132, 11.953], [3.309, 4.565, 8.678], [6.03, 0.002, 5.56], [0.724, 1.404, 5.584], [4.359, 4.124, 11.046], [2.987, 2.828, 23.876], [4.737, 3.944, 24.157], [-0.51, 5.355, 23.675], [4.73, 5.315, 25.626], [-0.195, 7.097, 20.51], [6.485, 0.23, 21.553], [6.365, 5.497, 21.485], [6.49, 1.362, 25.266], [6.487, 10.605, 23.684], [4.782, 9.448, 22.034], [1.236, 10.565, 25.638], [4.782, 2.815, 20.182], [6.484, 8.079, 23.867], [1.125, 1.467, 21.39], [1.197, 9.412, 22.012], [5.751, 6.589, 19.585], [1.268, 8.449, 20.064], [2.98, 0.485, 21.505], [9.83, 5.409, 21.505], [5.287, 6.42, 17.625], [2.975, 5.355, 23.675], [8.121, 2.884, 20.34], [8.24, 3.943, 24.16], [8.233, 5.318, 25.627], [1.214, 4.617, 21.89], [4.751, 4.116, 22.02], [8.242, 10.566, 25.636], [4.737, 10.566, 25.64], [4.734, 9.196, 24.167], [3.099, 5.367, 21.53], [2.984, 10.604, 23.683], [-0.484, 9.622, 19.965], [-0.511, 2.828, 23.877], [2.98, 6.606, 25.26], [1.237, 3.946, 24.163], [-0.44, 0.3, 21.631], [-0.511, 0.106, 23.679], [-0.517, 8.08, 23.87], [4.741, 2.508, 25.686], [1.229, 7.759, 25.69], [8.181, 4.172, 22.061], [4.766, 6.698, 21.903], [3.034, 9.532, 20.144], [2.988, 1.359, 25.266], [6.518, 4.045, 20.094], [8.015, 6.649, 21.359], [3.195, 6.311, 17.408], [1.24, 2.508, 25.694], [4.735, 7.756, 25.688], [9.622, 4.223, 19.958], [8.493, 8.832, 15.984], [6.482, 6.609, 25.256], [1.724, 8.102, 18.113], [6.48, 5.354, 23.671], [4.577, 8.12, 20.468], [8.235, 9.196, 24.163], [-0.511, 1.357, 25.267], [8.348, 1.446, 21.723], [6.468, 9.219, 20.073], [8.443, 8.257, 20.243], [6.491, 2.829, 23.873], [8.23, 7.758, 25.687], [3.403, 4.321, 19.877], [2.671, 7.04, 20.528], [1.233, 9.196, 24.164], [2.982, 8.079, 23.876], [5.481, 3.304, 15.724], [3.274, 1.564, 19.795], [1.234, 5.316, 25.637], [8.238, 2.509, 25.693], [8.27, 9.407, 21.986], [-0.517, 6.61, 25.26], [5.027, 2.594, 17.961], [2.949, 7.577, 17.912], [4.958, 5.907, 15.438], [6.557, 7.807, 16.794], [1.899, 0.645, 14.06], [6.504, 1.474, 19.909], [10.2, 2.231, 17.042], [4.168, 8.24, 18.213], [5.561, 3.505, 17.127], [9.309, 9.996, 16.138], [8.673, 9.053, 12.228], [-0.133, 10.29, 15.431], [2.089, 5.272, 15.186], [8.423, 7.957, 18.248], [-0.24, 2.432, 15.658], [6.215, 8.088, 14.231], [4.801, 1.468, 21.806], [5.75, 0.107, 17.818], [6.144, 4.661, 17.541], [1.289, 3.018, 19.197], [9.203, 1.681, 19.049], [0.103, 2.593, 10.705], [8.717, 0.322, 17.156], [9.35, 1.397, 17.75], [9.026, 2.32, 15.002], [7.87, 8.18, 17.056], [0.898, 2.838, 15.09]]}, "run_times": ["melt and quench of 2 cells with the learned potential PET-MAD, 64 runs (171 atoms): 2,115 to 7,243 s each on 4 vCPUs (AMD EPYC, Intel Xeon).", "r²SCAN relaxation, 126 runs (171 atoms): 145 to 894 s each on 16 vCPUs (AMD EPYC, Intel Xeon).", "HSE06 single point, 4 runs (171 atoms): 556 to 896 s each on 16 vCPUs (AMD EPYC, Intel Xeon)."]}